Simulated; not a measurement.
{"formula": "Na2B2S5", "space_group": "Pnma", "property": "lattice thermal conductivity", "of": {"temperature_K": 300}, "method": {"name": "the phonons' Boltzmann equation with three-phonon, four-phonon and isotope scattering, and wave-like tunnelling between branches, on forces from r²SCAN", "program": "The DFT code, phono3py 4.13 and FourPhonon 1.3, with our own scripts for the force constants", "known_error": "In our tests near 300 K, some in PBEsol, crystals that were too anharmonic for this method or had imaginary modes came out at 0.3 to 4 times the measured value."}, "notes": ["An element's sites are numbered in the order in which the structure lists them.", "Wavevectors q are in the reciprocal axes of the conventional cell.", "The remaining notes are on the crystal's structure and ground state.", "The gap in r²SCAN is typically 20 to 30% too narrow, by our tests."], "caution": "Some of these results are doubtful; see the notes after them.", "values": {"conductivity_W_per_m_K": null}, "structure": {"cell": {"a": 12.518, "b": 7.447, "c": 8.314}, "sites": [["Na", "8d", 0.1661, 0.004, 0.0016], ["B", "4c", 0.0147, 0.25, 0.2913], ["B", "4c", 0.1227, 0.25, 0.5941], ["S", "4c", 0.1492, 0.25, 0.3775], ["S", "4c", 0.2283, 0.25, 0.7361], ["S", "4c", 0.4049, 0.25, 0.0657], ["S", "4c", 0.4845, 0.25, 0.8449], ["S", "4c", 0.4935, 0.25, 0.4193]], "relaxed_in": "r²SCAN", "starting_structure": "a measured one from the Crystallography Open Database"}, "ground_state": {"method": "r²SCAN", "program": "dft", "energy_above_hull_meV_per_atom": 0, "magnetic_order": "none"}, "notes_on_the_results": {"notes": ["The conductivity isn't settled, since the calculation gives its phonons a mean width of 8.4% of their frequencies, which is too wide for the method, whose limit is 8%. That width may be the method's error, since the crystal has stiff bonds, with phonons up to 979 cm⁻¹, and where such bonds swing, as in a molecular ion, this method can overstate four-phonon scattering. Without four-phonon scattering, whose calculated rates are unsure once they are so high, the mean width would be 5.5%. The fitted force constants give no imaginary phonon.", "The solution itself came to 0.58 W/(m K), as a mean over directions. That and the figures below may be far off, and count as no values. In our tests, crystals that were too anharmonic mostly came out at 0.4 to 0.9 times their measured conductivities, but CuI at 4 times. The force constants were fitted to the forces in 40 randomly displaced supercells, with Born charges found by perturbation theory with r²SCAN.", "By direction, the solution came to 0.59 W/(m K) along a, 0.49 along b and 0.68 along c.", "The heat capacity is 1.54 MJ/(m³ K). In displacements as large as classical thermal motion's, the cubic forces are 17% of the harmonic ones. The strongest bonds set that figure, which says little of a loosely held atom. Over all the modes, most of which carry little heat, the phonons' widths are on average 8.4% of their frequencies, and would be 5.5% without four-phonon scattering. Four-phonon collisions make 21% of the scattering of those that carry the heat.", "Half of the heat is carried by phonons below 27 cm⁻¹, and nine tenths below 75, in a spectrum that reaches 979 and whose widest gap runs from 493 to 809. Half is carried by free paths of over 8.5 nm, in modes that hold 0.56% of the heat capacity. Half is carried by phonons that are faster than 1.9 km/s, and half by those that live longer than 3.6 ps. These medians follow whichever modes still carry the heat, so more scattering can raise them.", "By frequency, in steps of 20 cm⁻¹ from zero, the shares of the heat are 15, 52, 16, 8, 3, 1 and 1%, with 4% above 140. By branch, counted from the lowest at each wavevector, the first 6 carry 21, 26, 16, 9, 5 and 3%, and the other 102 together 21%.", "These are the 8 modes with the largest shares of the heat on this mesh of 147 wavevectors, each with its number of equivalent wavevectors, its frequency, speed and lifetime, and their joint share: branch 2 at q = (0, 0, 1/7), ×2, 17 cm⁻¹, 2.9 km/s, 18 ps, 4.7%; branch 2 at q = (1/3, 1/7, 1/7), ×8, 26 cm⁻¹, 2.5 km/s, 4.9 ps, 4.2%; branch 2 at q = (0, 1/7, 1/7), ×4, 22 cm⁻¹, 2.4 km/s, 12 ps, 4.1%; branch 1 at q = (0, 1/7, 1/7), ×4, 19 cm⁻¹, 2.7 km/s, 8.2 ps, 3.7%; branch 3 at q = (0, 0, 1/7), ×2, 24 cm⁻¹, 3.8 km/s, 8.2 ps, 3.4%; branch 3 at q = (0, 1/7, 0), ×2, 23 cm⁻¹, 3.3 km/s, 7.4 ps, 2.9%; branch 3 at q = (1/3, 0, 0), ×2, 25 cm⁻¹, 2.7 km/s, 7.3 ps, 2.8%; branch 1 at q = (1/3, 1/7, 0), ×4, 24 cm⁻¹, 2.5 km/s, 5.5 ps, 2.8%. The modes nearest Γ also stand for the longer waves that the mesh misses, so their shares, and those of the lowest frequencies, depend on the mesh. The four-phonon rates are sampled at random, so the lifetime and share of a mode that is scattered mostly that way can be far off.", "It would be 17% higher without four-phonon scattering, 1% higher with one isotope of each element, and the same by relaxation times, which treat every collision as resisting the flow. Tunnelling between modes gives 44% of it, or 0.25 W/(m K), which is left out of the shares of the heat above. Our own correction for the longest sound waves, which phono3py's mesh samples poorly, gives 10% of the conductivity. In grains of 100 nm, whose walls scatter every phonon, it is 0.55 W/(m K), or 95% as much. That includes 0.26 W/(m K) of tunnelling, which was calculated again with the walls' scattering added to the modes' widths. Of the heat in those grains, tunnelling aside, half is carried below 32 cm⁻¹ and nine tenths below 81, and the lowest three branches carry 59%. With tunnelling, the conductivity within such a grain is 0.56 W/(m K) along a, 0.45 along b and 0.63 along c. Tunnelling isn't calculated again for the mean values without four-phonon scattering and with one isotope of each element, but is held at 0.25 W/(m K).", "By the fitted force constants, the lowest optical mode at Γ is 35 cm⁻¹, moving the atoms mostly along b, with 67% of its kinetic energy on S (26% on S3 and 21% on S5) and 26% on Na; and the lowest mode of the waves that double the cell, at q = (1/2, 0, 0), is 19 cm⁻¹, moving the atoms mostly along b, with 69% of its kinetic energy on S (15% on S3 and 14% on S5) and 22% on Na. Under 40 cm⁻¹ the fit can be off by tens of cm⁻¹, and can hide a weak instability. A mode can be low because its atoms are heavy, so these shares needn't show which atom is held most loosely.", "At 300 K its phonons are strongly damped. Heat then also shifts their frequencies, which is left out, and can change the value by a third or more. The widths and the four-phonon share may be too high, and the conductivity too low, since the crystal has stiff bonds, with phonons up to 979 cm⁻¹, and where such bonds swing, as in a molecular ion, this method can overstate four-phonon scattering.", "A separate calculation of its harmonic spectrum, by frozen waves, found no imaginary mode at its own wavevectors."]}, "run_times": {"this_property": ["Drawing of randomly displaced supercells: 2 s on 4 vCPUs (AMD EPYC).", "r²SCAN single point, 44 runs: from 14 s (108 atoms, 4 k-points) to 61 s (180 atoms, 2×2×2 k-mesh) on 16 vCPUs (AMD EPYC), summing to 16 min.", "r²SCAN DFPT permittivity and Born charges with their ground state (36 atoms, 24 k-points, further k-points of its own for the field's response): 46 s on 16 vCPUs (AMD EPYC).", "phono3py and FourPhonon, phonon Boltzmann transport with three-phonon scattering and randomly sampled four-phonon processes, after a fit of force constants to given forces (36 atoms, 147 three-phonon q-points): 8.9 min on 16 vCPUs (AMD EPYC).", "Together these used 6.8 vCPU-hours."]}}